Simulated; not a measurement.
{"formula": "Gd3BiO7", "space_group": "Cmcm", "property": "infrared spectrum", "method": {"name": "r²SCAN, from the harmonic vibrations at Γ and the Born charges, with those charges from Berry phases, and with the electronic permittivity in HSE06", "program": "dft", "known_error": "In our tests of r²SCAN on 200 measured infrared and Raman lines of 41 crystals, half of the frequencies were within 1.6% and nine in ten within 7%, soft ones worst, but no intensity was compared with a measurement; none of those tests was on a magnet."}, "notes": ["By symmetry, the optical modes are 8Ag + 8B1g + 4B2g + 7B3g, seen in Raman spectra alone; 10B1u + 11B2u + 9B3u, seen in infrared spectra alone; and 6Au, seen in neither.", "Only a few kinds of bond are examined in naming a mode's motion, so it may also stretch others.", "The magnetic order has less symmetry than the atoms, and the modes are averaged over its domains, so any splitting that it causes is left out.", "The lines are at their harmonic, transverse frequencies. Stability away from Γ wasn't calculated. Intensities are areas, averaged over directions and for a mole of the formula as it's written. A relative one has the largest as 100, and is null where symmetry forbids the line. Brackets give the direction of the field that is absorbed. Only the main shares of the kinetic energy are given.", "The values leave out spin–orbit coupling.", "The remaining notes are on the crystal's structure and ground state.", "The gap in r²SCAN is typically 20 to 30% too narrow, by our tests.", "r²SCAN can choose the wrong magnetic order, or give one to a crystal that really has none."], "caution": "Some of these results are doubtful; see the notes after them.", "structure": {"cell": {"a": 7.6, "b": 10.774, "c": 7.704}, "sites": [["Gd", "4a", 0, 0, 0], ["Gd", "8g", 0.2342, 0.2648, 0.25], ["Bi", "4b", 0, 0.5, 0], ["O", "4c", 0, 0.1366, 0.25], ["O", "4c", 0, 0.4202, 0.25], ["O", "4c", 0, 0.8698, 0.25], ["O", "16h", 0.2052, 0.3744, 0.5298]], "relaxed_in": "r²SCAN", "starting_structure": "a guess, made by putting other elements into another crystal's structure, and relaxing or resizing it with learned potentials"}, "values": {"infrared_active_lines": 30, "strongest_line_cm-1": 231, "its_intensity_km_per_mol": 1701, "total_intensity_km_per_mol": 8965, "highest_polar_longitudinal_frequency_cm-1": 673, "lines": [{"frequency_cm-1": 55, "symmetry": "Au", "relative_intensity": null, "raman_active": false, "kinetic_energy": "Gd 94%"}, {"frequency_cm-1": 63, "symmetry": "B3u (∥ a)", "relative_intensity": 8, "raman_active": false, "kinetic_energy": "Gd 87%"}, {"frequency_cm-1": 67, "symmetry": "B1u (∥ c)", "relative_intensity": 3, "raman_active": false, "kinetic_energy": "Gd 86%"}, {"frequency_cm-1": 84, "symmetry": "Au", "relative_intensity": null, "raman_active": false, "kinetic_energy": "Gd 75%, Bi 16%"}, {"frequency_cm-1": 84, "symmetry": "B2u (∥ b)", "relative_intensity": 2, "raman_active": false, "kinetic_energy": "Gd 66%, Bi 27%"}, {"frequency_cm-1": 101, "symmetry": "B1g", "relative_intensity": null, "raman_active": true, "kinetic_energy": "Gd 96%"}, {"frequency_cm-1": 106, "symmetry": "B1u (∥ c)", "relative_intensity": 0, "raman_active": false, "kinetic_energy": "Gd 73%, Bi 25%"}, {"frequency_cm-1": 114, "symmetry": "B3u (∥ a)", "relative_intensity": 2, "raman_active": false, "kinetic_energy": "Gd 82%"}, {"frequency_cm-1": 119, "symmetry": "B1g", "relative_intensity": null, "raman_active": true, "kinetic_energy": "Gd 90%"}, {"frequency_cm-1": 120, "symmetry": "B1u (∥ c)", "relative_intensity": 0, "raman_active": false, "kinetic_energy": "Gd 64%, Bi 34%"}, {"frequency_cm-1": 124, "symmetry": "B1u (∥ c)", "relative_intensity": 1, "raman_active": false, "kinetic_energy": "Bi 67%, O 31%"}, {"frequency_cm-1": 124, "symmetry": "B2g", "relative_intensity": null, "raman_active": true, "kinetic_energy": "Gd 71%, O 29%"}, {"frequency_cm-1": 127, "symmetry": "Au", "relative_intensity": null, "raman_active": false, "kinetic_energy": "Bi 60%, Gd 22%, O 18%"}, {"frequency_cm-1": 131, "symmetry": "Ag", "relative_intensity": null, "raman_active": true, "kinetic_energy": "Gd 95%"}, {"frequency_cm-1": 153, "symmetry": "B2u (∥ b)", "relative_intensity": 5, "raman_active": false, "kinetic_energy": "Gd 93%"}, {"frequency_cm-1": 155, "symmetry": "B3u (∥ a)", "relative_intensity": 18, "raman_active": false, "kinetic_energy": "Gd 53%, Bi 26%, O 22%"}, {"frequency_cm-1": 162, "symmetry": "B3g", "relative_intensity": null, "raman_active": true, "kinetic_energy": "Gd 97%"}, {"frequency_cm-1": 164, "symmetry": "B2u (∥ b)", "relative_intensity": 6, "raman_active": false, "kinetic_energy": "Gd 45%, Bi 28%, O 27%"}, {"frequency_cm-1": 177, "symmetry": "Ag", "relative_intensity": null, "raman_active": true, "kinetic_energy": "Gd 95%"}, {"frequency_cm-1": 184, "symmetry": "B1u (∥ c)", "relative_intensity": 6, "raman_active": false, "kinetic_energy": "O 79%, Bi 19%"}, {"frequency_cm-1": 185, "symmetry": "B2g", "relative_intensity": null, "raman_active": true, "kinetic_energy": "O 73%, Gd 27%"}, {"frequency_cm-1": 186, "symmetry": "B1g", "relative_intensity": null, "raman_active": true, "kinetic_energy": "O 90%"}, {"frequency_cm-1": 192, "symmetry": "B2u (∥ b)", "relative_intensity": 12, "raman_active": false, "kinetic_energy": "Bi 64%, Gd 18%, O 17%"}, {"frequency_cm-1": 195, "symmetry": "B2u (∥ b)", "relative_intensity": 0, "raman_active": false, "kinetic_energy": "Gd 62%, Bi 23%, O 16%"}, {"frequency_cm-1": 231, "symmetry": "B1u (∥ c)", "relative_intensity": 100, "raman_active": false, "kinetic_energy": "O 90%"}, {"frequency_cm-1": 246, "symmetry": "B1g", "relative_intensity": null, "raman_active": true, "kinetic_energy": "O 100%"}, {"frequency_cm-1": 248, "symmetry": "B2u (∥ b)", "relative_intensity": 50, "raman_active": false, "kinetic_energy": "O 56%, Gd 40%"}, {"frequency_cm-1": 261, "symmetry": "B2u (∥ b)", "relative_intensity": 33, "raman_active": false, "kinetic_energy": "O 83%"}, {"frequency_cm-1": 270, "symmetry": "B3u (∥ a)", "relative_intensity": 5, "raman_active": false, "kinetic_energy": "O 89%"}, {"frequency_cm-1": 274, "symmetry": "B3g", "relative_intensity": null, "raman_active": true, "kinetic_energy": "O 100%"}, {"frequency_cm-1": 282, "symmetry": "Ag", "relative_intensity": null, "raman_active": true, "kinetic_energy": "O 92%"}, {"frequency_cm-1": 290, "symmetry": "B3u (∥ a)", "relative_intensity": 56, "raman_active": false, "kinetic_energy": "O 79%"}, {"frequency_cm-1": 292, "symmetry": "Au", "relative_intensity": null, "raman_active": false, "kinetic_energy": "O 94%"}, {"frequency_cm-1": 297, "symmetry": "B1u (∥ c)", "relative_intensity": 7, "raman_active": false, "kinetic_energy": "O 92%"}, {"frequency_cm-1": 304, "symmetry": "Ag", "relative_intensity": null, "raman_active": true, "kinetic_energy": "O 99%"}, {"frequency_cm-1": 310, "symmetry": "Au", "relative_intensity": null, "raman_active": false, "kinetic_energy": "O 78%, Bi 18%"}, {"frequency_cm-1": 312, "symmetry": "B3g", "relative_intensity": null, "raman_active": true, "kinetic_energy": "O 100%"}, {"frequency_cm-1": 331, "symmetry": "B1u (∥ c)", "relative_intensity": 28, "raman_active": false, "kinetic_energy": "O 96%"}, {"frequency_cm-1": 340, "symmetry": "Ag", "relative_intensity": null, "raman_active": true, "kinetic_energy": "O 100%"}, {"frequency_cm-1": 342, "symmetry": "B2g", "relative_intensity": null, "raman_active": true, "kinetic_energy": "O 99%"}, {"frequency_cm-1": 345, "symmetry": "B3u (∥ a)", "relative_intensity": 41, "raman_active": false, "kinetic_energy": "O 94%"}, {"frequency_cm-1": 345, "symmetry": "B3g", "relative_intensity": null, "raman_active": true, "kinetic_energy": "O 100%"}, {"frequency_cm-1": 363, "symmetry": "B1g", "relative_intensity": null, "raman_active": true, "kinetic_energy": "O 97%"}, {"frequency_cm-1": 380, "symmetry": "B2u (∥ b)", "relative_intensity": 28, "raman_active": false, "kinetic_energy": "O 87%"}, {"frequency_cm-1": 406, "symmetry": "B2u (∥ b)", "relative_intensity": 5, "raman_active": false, "kinetic_energy": "O 96%"}, {"frequency_cm-1": 408, "symmetry": "Ag", "relative_intensity": null, "raman_active": true, "kinetic_energy": "O 100%"}, {"frequency_cm-1": 424, "symmetry": "B3u (∥ a)", "relative_intensity": 12, "raman_active": false, "kinetic_energy": "O 95%"}, {"frequency_cm-1": 431, "symmetry": "B1g", "relative_intensity": null, "raman_active": true, "kinetic_energy": "O 99%"}, {"frequency_cm-1": 434, "symmetry": "B3g", "relative_intensity": null, "raman_active": true, "kinetic_energy": "O 98%"}, {"frequency_cm-1": 453, "symmetry": "B2u (∥ b)", "relative_intensity": 9, "raman_active": false, "kinetic_energy": "O 94%"}, {"frequency_cm-1": 454, "symmetry": "B1g", "relative_intensity": null, "raman_active": true, "kinetic_energy": "O 100%"}, {"frequency_cm-1": 484, "symmetry": "B3u (∥ a)", "relative_intensity": 16, "raman_active": false, "kinetic_energy": "O 98%"}, {"frequency_cm-1": 503, "symmetry": "Ag", "relative_intensity": null, "raman_active": true, "kinetic_energy": "O 100%"}, {"frequency_cm-1": 523, "symmetry": "B1u (∥ c)", "relative_intensity": 22, "raman_active": false, "kinetic_energy": "O 94%", "motion": "stretches Bi–O"}, {"frequency_cm-1": 555, "symmetry": "B2g", "relative_intensity": null, "raman_active": true, "kinetic_energy": "O 100%", "motion": "stretches Bi–O"}, {"frequency_cm-1": 574, "symmetry": "B3g", "relative_intensity": null, "raman_active": true, "kinetic_energy": "O 100%", "motion": "stretches Bi–O"}, {"frequency_cm-1": 576, "symmetry": "Au", "relative_intensity": null, "raman_active": false, "kinetic_energy": "O 96%", "motion": "stretches Bi–O"}, {"frequency_cm-1": 577, "symmetry": "B2u (∥ b)", "relative_intensity": 28, "raman_active": false, "kinetic_energy": "O 96%", "motion": "stretches Bi–O"}, {"frequency_cm-1": 607, "symmetry": "B3u (∥ a)", "relative_intensity": 14, "raman_active": false, "kinetic_energy": "O 97%", "motion": "stretches Bi–O"}, {"frequency_cm-1": 630, "symmetry": "B1g", "relative_intensity": null, "raman_active": true, "kinetic_energy": "O 100%", "motion": "stretches Bi–O"}, {"frequency_cm-1": 643, "symmetry": "Ag", "relative_intensity": null, "raman_active": true, "kinetic_energy": "O 100%", "motion": "stretches Bi–O"}, {"frequency_cm-1": 643, "symmetry": "B1u (∥ c)", "relative_intensity": 11, "raman_active": false, "kinetic_energy": "O 97%", "motion": "stretches Bi–O"}, {"frequency_cm-1": 696, "symmetry": "B3g", "relative_intensity": null, "raman_active": true, "kinetic_energy": "O 99%", "motion": "stretches Bi–O"}]}, "ground_state": {"method": "r²SCAN", "program": "dft", "energy_above_hull_meV_per_atom": 7, "magnetic_order": "antiferromagnetic", "kind_of_order_is_decided_in_this_method": false}, "notes_on_the_results": {"notes": ["The field's k-mesh was a little too coarse. So HSE06's response is corrected by half of the change that PBEsol shows from that mesh to a converged one, since HSE06's electronic permittivity changed by about that share in our tests. Uncorrected, the mean electronic permittivity is 4.26. In our tests HSE06's electronic permittivity was 5% below the measured one in MnO, and 7 to 25% below PBEsol+U's in four oxides.", "The Born charges, as means over directions and each element's atoms, are 4.02 for Gd, 4.85 for Bi and −2.41 for O. A line's dipole needn't follow from the mean Born charges, since their principal values run from −3.10 to −1.73 for O.", "The remaining notes are on the crystal's structure and ground state.", "The crystal lies 7 meV per atom above another structure of this formula, one built by analogy with a form of Gd₃TaO₇, in space group P-1.", "The magnetic order is undecided, since the lowest states are too close to rank with confidence."]}, "run_times": {"this_property": ["r²SCAN finite-difference Γ-point phonons with their ground state (22 atoms, 48 k-points, spin-polarised): 37 min on 16 vCPUs (AMD EPYC).", "r²SCAN single point with Berry-phase polarisation, 37 runs (22 atoms, 100 k-points, spin-polarised): 2.5 to 4.6 min each on 16 vCPUs (AMD EPYC), summing to 2.2 h.", "HSE06 single point (22 atoms, 16 k-points, spin-polarised): 1.8 min on 16 vCPUs (AMD EPYC).", "HSE06 DFPT permittivity and Born charges with their ground state (22 atoms, 16 k-points, spin-polarised): 27 min on 32 vCPUs (AMD EPYC).", "PBEsol single point (22 atoms, 36 k-points, spin-polarised): 34 s on 4 vCPUs (AMD EPYC).", "PBEsol single point (22 atoms, 128 k-points, spin-polarised): 29 s on 16 vCPUs (AMD EPYC).", "PBEsol single point with band energies, 2 runs (22 atoms, 128 k-points, spin-polarised): 32 s (bands at 10 k-points) and 85 s (bands at 74 k-points) on 16 vCPUs (AMD EPYC).", "PBEsol DFPT permittivity and Born charges with their ground state, 2 runs (22 atoms, spin-polarised): 2.3 min (16 k-points) and 5.3 min (48 k-points, 4×4×4 k-mesh for the field's response in a reduced basis) on 16 vCPUs (AMD EPYC).", "Together these used 63 vCPU-hours."]}}